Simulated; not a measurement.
{"formula": "CaHf2Ni9", "space_group": "R-3m", "property": "orbital make-up of the electronic states", "method": {"name": "r²SCAN, with Löwdin's projections of the states", "program": "our DFT code", "known_error": "In our tests on 61 crystals, our DFT code and VASP agreed within 0.05 eV on a centre and 1 point on a share nine times in ten, but another choice of orbitals often changes a share by 10 to 60% of itself, and typically moves a centre by 0.1 eV, or by 0.3 for an early metal's d and 0.7 for a metal's p."}, "notes": ["Our DFT code projects the states on free atoms' orbitals, made orthogonal by Löwdin's method, and our own script averages over energy, so counts and shares are approximate.", "A shell's centre is the mean energy of the middle 80% of its filled states, over all its element's atoms, and its marks are the means around their 10% and 90% points. Its count includes its share of the bonds, so a formally empty shell has one too.", "Energies are from the Fermi level, and states are counted down to −12 eV, or −17 for Hf 5d. A shell may have gaps between its marks, so its centre is a mean and needn't be a level. Weight in a distant band can pull a mark far out, and the centre too.", "Densities of states are of both spins, and are converged to about 5%, except beside narrow peaks and in dips. Those at the Fermi level are averaged over about 0.1 eV, so beside a steep edge they take in its tail.", "The rest of the states lies in shells that aren't named, such as most elements' outer s, or in no orbital, as between the atoms. Most metals' empty p shells aren't projected on, so their neighbours' counts and shares take in part of that weight.", "The empty d shell of Ca is projected on for the shares, and not for the counts.", "The d shell of Ca is wide enough to take in part of the neighbours' states, so its weight at the Fermi level can be too high.", "These states are calculated without spin–orbit coupling, which would split Hf 5d."], "caution": "The crystal's structure or ground state is in some doubt; see the notes after the results.", "values": {"filled_shells": {"Hf 5d": {"electrons_per_atom": 3.1, "centre_eV": -2.94, "lower_mark_eV": -5.0, "upper_mark_eV": -0.8}, "Ni 3d": {"electrons_per_atom": 8.9, "centre_eV": -2.08, "lower_mark_eV": -3.7, "upper_mark_eV": -0.6}}, "states_at_the_fermi_level_per_eV_per_atom": 0.78, "mean_states_per_eV_per_atom_in_ranges_from_the_fermi_level": {"−1.5 to 0 eV": 1.72, "−0.3 to 0 eV": 0.87, "0 to 0.3 eV": 0.72, "0 to 1.5 eV": 0.71}, "shares_at_the_fermi_level_percent": {"Ni 3d": 73, "Hf 5d": 11, "Ca 3d": 2, "the rest": 13}, "states_at_the_fermi_level_per_eV_per_atom_of_its_element": {"Ca 3d": 0.23, "Hf 5d": 0.51, "Ni 3d": 0.77}}, "structure": {"cell": {"a": 4.85, "c": 23.419}, "sites": [["Ca", "3a", 0, 0, 0], ["Hf", "6c", 0, 0, 0.1399], ["Ni", "3b", 0, 0, 0.5], ["Ni", "6c", 0, 0, 0.3336], ["Ni", "18h", 0.1637, 0.8363, 0.2478]], "relaxed_in": "r²SCAN", "starting_structure": "a calculated one from the Alexandria database"}, "ground_state": {"method": "r²SCAN", "program": "our DFT code", "energy_above_hull_meV_per_atom": 67, "magnetic_order": "ferromagnetic", "kind_of_order_is_decided_in_this_method": false}, "notes_on_the_results": {"notes": ["Within 1.5 eV of the Fermi level the density of states, per eV and atom and averaged over about 0.1 eV, is highest (2.46) at −1.15 eV. Within 1.5 eV of the Fermi level it is lowest (0.53) at +0.35 eV.", "The remaining notes are on the crystal's structure and ground state.", "The magnetic order is undecided, since the lowest states are too close to rank with confidence. DFT often gives a metal weak moments that the real one lacks, so this one's may not be real."]}, "run_times": {"this_property": ["Our DFT code, r²SCAN single point with density of states, 2 runs (12 atoms, 9×9×9 k-mesh, 16×16×16 k-mesh for the density of states, spin-polarised): 68 s to 3.7 min each on 16 vCPUs.", "Of these, the runs added for the analysis of the shells (methods run: r²SCAN) used 18 vCPU-minutes.", "Of these, the runs added for the analysis of the Fermi level (methods run: r²SCAN) used 60 vCPU-minutes.", "A calculation may also rest on runs that weren't added for it."]}}